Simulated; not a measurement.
{"formula": "Ca3Ce2PuN6", "space_group": "C2/m", "property": "refractive index and optical absorption", "method": {"name": "r²SCAN by independent particles, moved to HSE06's gap, without excitons, local fields, phonons or spin–orbit coupling", "program": "dft", "known_error": "We have no test on magnets, and in our tests on 54 other crystals with direct gaps over 1.2 eV, it missed the refractive index measured below the gap by 3% on average."}, "notes": ["Spin–orbit coupling, which is left out, splits a partly filled f shell, and may change the gap and this spectrum markedly.", "The onsets share the error of HSE06's gap. We have no test on such magnets, and in our tests on four magnetic dioxides of actinides HSE06 missed the measured gap by 0.3 eV on average.", "Coordinates of k are in the reciprocal axes of the conventional cell.", "The remaining notes are on the crystal's structure and ground state.", "A partly filled 5f shell has several states in r²SCAN, and a calculation can end in one that is up to 0.1 eV per atom above the lowest, with another gap and another ranking of the magnetic orders.", "r²SCAN puts the filled 5f levels of plutonium too high and the empty ones too low, so the real gap may be much wider than r²SCAN's.", "With spin–orbit coupling a gap in r²SCAN is usually too narrow, so it needn't be nearer the real one than the gap without.", "r²SCAN can choose the wrong magnetic order, or give one to a crystal that really has none."], "caution": "Some of these results are doubtful; see the notes after them.", "values": {"refractive_index_at_long_wavelengths": 2.79, "electronic_permittivity": 7.79, "refractive_index_at_589_nm": 3.3, "refractive_index_at_589_nm_by_polarisation": {"nearly perpendicular to the ab plane": 2.98, "along b": 3.4, "at 4° from a": 3.6}, "birefringence_at_long_wavelengths": 0.395, "birefringence_at_589_nm": 0.623, "abbe_number": null, "onset_of_direct_absorption_at_1_per_μm_eV": 1.88, "onset_above_band_gap_eV": 0.14, "onset_of_direct_absorption_at_10_per_μm_eV": 2.03, "direct_absorption_at_589_nm_per_μm": 12, "efficiency_of_an_ideal_solar_cell_0.5_μm_thick_by_direct_absorption_percent": 23.7}, "structure": {"cell": {"a": 6.14, "b": 10.638, "c": 6.046, "beta": 109.64}, "sites": [["Ca", "2a", 0, 0, 0], ["Ca", "4g", 0, 0.3334, 0], ["Ce", "4h", 0, 0.1678, 0.5], ["Pu", "2d", 0, 0.5, 0.5], ["N", "4i", 0.2489, 0, 0.7179], ["N", "8j", 0.2395, 0.3353, 0.7228]], "relaxed_in": "r²SCAN", "starting_structure": "a calculated one from the Alexandria database"}, "ground_state": {"method": "r²SCAN", "program": "dft", "energy_above_hull_meV_per_atom": 0, "magnetic_order": "ferromagnetic", "kind_of_order_is_decided_in_this_method": false}, "notes_on_the_results": {"notes": ["Every transition is moved up by 0.93 eV, which makes the least direct gap 1.74 eV, as in HSE06. That is also its band gap.", "The transition across r²SCAN's least direct gap, at the zone-boundary point k = (0, 1, 0), is forbidden or nearly so: its Kane energy 2|p|²/m is under 0.01 eV. No transition at that point up to 3.0 eV higher has a mean Kane energy of 1 eV.", "Some polarisation reaches 1 per μm at 1.87 eV, and at 1.98 eV all of them do, a spread of 0.11 eV. The first polarisation lies along b and the last at 5° from c, 90° apart.", "Up to 9 eV, the mean ε₂, smoothed by 0.1 eV, has peaks of 4.8 at 2.5 eV, 7.1 at 3.4 eV and 7.5 at 4.5 eV.", "Light of 589 nm lies above the direct gap, so the index there is the real part of a complex one, which we haven't tested and which can change fast with the wavelength. The mean index doesn't rise from 656 nm to 486, where it is 3.41 and 3.02, so it has no Abbe number.", "Sunlight (AM1.5G) offers 21.2 mA/cm² above the band gap of 1.74 eV, of which a film 500 nm thick on a mirror, with no reflection at its front, absorbs 17.8. With only the radiative loss of a perfect absorber with that gap, a film's efficiency would be 23.7%. That is as uncertain as the absorption near the edge.", "The shift exceeds the gap that it corrects, so the strength of the absorption near the edge is uncertain. Where that absorption is strong, the index is uncertain too, even at long wavelengths. In a magnet one shift for all transitions is crude, and those within an ion's own shell, which colour many such crystals, are missing. With Pu, spin–orbit coupling could lower the edge by anything from almost nothing to about 1.2 eV, and no value from this spectrum is corrected for that. If p, d or f levels of Pu form a band edge, spin–orbit coupling mixes them, which can brighten a weak or forbidden transition, though not one that parity forbids, and can shrink the spread between polarisations. r²SCAN misplaces the f levels of Ce and Pu, so the transitions from or to them are unreliable.", "The remaining notes are on the crystal's structure and ground state.", "The ground state's moments on plutonium are the spins alone, without the orbital moments that spin–orbit coupling brings. The real moments on plutonium, and their order, may be quite different, or they may vanish.", "The magnetic order is undecided, since the lowest states are too close to rank with confidence.", "The gap depends on the order: in r²SCAN and on the same k-points, another state, with opposed spins and no net moment, has a gap that is 0.08 eV wider."]}, "run_times": {"this_property": ["HSE06 single point with band energies, 2 runs (12 atoms, 36 k-points, bands at 6 k-points, spin-polarised): 4.4 to 5.6 min each on 16 vCPUs (Intel Xeon).", "PBEsol+U single point, 2 runs (12 atoms, 18 k-points, spin-polarised): 17 to 25 s each on 4 vCPUs (Intel Xeon).", "PBEsol+U search for the lowest filling of the orbitals (12 atoms, 18 k-points, spin-polarised, light settings): 1.7 min on 4 vCPUs (Intel Xeon).", "r²SCAN single point with independent-particle optics, 2 runs (12 atoms, 6×6×6 k-mesh, spin-polarised): 63 s (1 k-point for the optics, 68 empty bands) and 11 min (90 empty bands, k·p interpolation between the k-points) on 16 vCPUs (Intel Xeon).", "Together these used 6.1 vCPU-hours."]}}